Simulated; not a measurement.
{"formula": "Ti8Ge2C3N3", "space_group": "P-3m1", "property": "orbital make-up of the electronic states", "method": {"name": "r²SCAN, with Löwdin's projections of the states", "program": "our DFT code", "known_error": "In our tests on 61 crystals, our DFT code and VASP agreed within 0.05 eV on a centre and 1 point on a share nine times in ten, but another choice of orbitals often changes a share by 10 to 60% of itself, and typically moves a centre by 0.1 eV, or by 0.3 for an early metal's d and 0.7 for a metal's p."}, "notes": ["Our DFT code projects the states on free atoms' orbitals, made orthogonal by Löwdin's method, and our own script averages over energy, so counts and shares are approximate.", "A shell's centre is the mean energy of the middle 80% of its filled states, over all its element's atoms, and its marks are the means around their 10% and 90% points. Its count includes its share of the bonds, so a formally empty shell has one too.", "What a shell has below the lowest energy that is counted, as in the 2s bands of N, O and F, is left out, so its count can be short.", "Energies are from the Fermi level, and states are counted down to −12 eV, or −17 for Ge 4s. A shell may have gaps between its marks, so its centre is a mean and needn't be a level. Weight in a distant band can pull a mark far out, and the centre too.", "Densities of states are of both spins, and are converged to about 5%, except beside narrow peaks and in dips. Those at the Fermi level are averaged over about 0.1 eV, so beside a steep edge they take in its tail.", "The rest of the states lies in shells that aren't named, such as most elements' outer s, or in no orbital, as between the atoms. Most metals' empty p shells aren't projected on, so their neighbours' counts and shares take in part of that weight."], "values": {"filled_shells": {"Ti 3d": {"electrons_per_atom": 2.7, "centre_eV": -3.28, "lower_mark_eV": -7.3, "upper_mark_eV": -0.6}, "Ge 4s": {"electrons_per_atom": 1.5, "centre_eV": -9.01, "lower_mark_eV": -11.5, "upper_mark_eV": -4.8}, "Ge 4p": {"electrons_per_atom": 2.9, "centre_eV": -3.54, "lower_mark_eV": -7.8, "upper_mark_eV": -1.6}, "C 2p": {"electrons_per_atom": 3.3, "centre_eV": -3.52, "lower_mark_eV": -5.2, "upper_mark_eV": -2.1}, "N 2p": {"electrons_per_atom": 4.2, "centre_eV": -5.62, "lower_mark_eV": -7.1, "upper_mark_eV": -4.0}}, "states_at_the_fermi_level_per_eV_per_atom": 0.31, "mean_states_per_eV_per_atom_in_ranges_from_the_fermi_level": {"−1.5 to 0 eV": 0.27, "−0.3 to 0 eV": 0.23, "0 to 0.3 eV": 0.38, "0 to 1.5 eV": 0.62}, "shares_at_the_fermi_level_percent": {"Ti 3d": 82, "Ge 4p": 7, "N 2p": 5, "C 2p": 3, "Ge 4s": 1, "the rest": 3}, "states_at_the_fermi_level_per_eV_per_atom_of_its_element": {"Ti 3d": 0.52, "Ge 4s": 0.019, "Ge 4p": 0.16, "C 2p": 0.046, "N 2p": 0.082}}, "structure": {"cell": {"a": 3.045, "c": 22.716}, "sites": [["Ti", "2c", 0, 0, 0.1604], ["Ti", "2c", 0, 0, 0.3435], ["Ti", "2d", "1/3", "2/3", 0.0535], ["Ti", "2d", "1/3", "2/3", 0.4453], ["Ge", "2d", "1/3", "2/3", 0.2517], ["C", "1a", 0, 0, 0], ["C", "2d", "1/3", "2/3", 0.8881], ["N", "1b", 0, 0, 0.5], ["N", "2d", "1/3", "2/3", 0.6069]], "relaxed_in": "r²SCAN", "starting_structure": "a calculated one from the Open Quantum Materials Database"}, "ground_state": {"method": "r²SCAN", "program": "our DFT code", "energy_above_hull_meV_per_atom": 21, "magnetic_order": "none"}, "notes_on_the_results": {"notes": ["Within 1.5 eV of the Fermi level the density of states, per eV and atom and averaged over about 0.1 eV, is highest (0.93) at the upper end of that range. Within 1.5 eV of the Fermi level it is lowest (0.20) at −0.15 eV."]}, "run_times": {"this_property": ["Our DFT code, r²SCAN single point with density of states (16 atoms, 507 k-points, 1,875-point k-mesh for the density of states): 25 s on 16 vCPUs (AMD EPYC)."]}}